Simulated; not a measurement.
{"material": "amorphous Pr₀.₈B₀.₂O₁.₅ on monolayer WS₂", "family": "amorphous insulators on monolayer channels", "design": {"channel": "WS2", "host": "Pr", "guest": "B", "share": 0.2, "nitrogen": 0}, "what": "one periodic stack of amorphous Pr₀.₈B₀.₂O₁.₅ and monolayer WS₂, with two interfaces", "formula": "Pr35W12B9H8O70S24", "method": "A stack is periodic, with one perfect trigonal prismatic sheet of 12 formula units between the two faces of a film of the insulator. The film was melted and quenched alone by the learned potential PET-MAD, with every mass set to 25 u, and four hydrogens on each face, which extra anions balance (two H₂O in an oxide). Restraints kept it within 21 Å, the anions apart, and each hydrogen on an anion near its face. That potential, with D3's dispersion, laid the sheet on the film and set the stack's height. Then r²SCAN+rVV10 relaxed its atoms for up to about eight steps at Γ, and r²SCAN at one other k-point lined up the sheet and the film's middle by the potentials at their atoms. The insulator's edges are medians over 6 cells of the glass alone, which PET-MAD quenched and r²SCAN relaxed. They are from PBE0 with 1/ε∞ of exact exchange, in one snapshot of PET-MAD's zero-point and 300 K vibrations. The sheet is cut from the 2H crystal, as r²SCAN+rVV10 relaxes that. Its edges are the free sheet's in HSE06, each moved as spin–orbit coupling moves r²SCAN's. The code is our DFT code, but for the crystal, the spin–orbit shifts and the glass's ε∞, which are VASP's.", "check_against_measurements": {"summary": "This method failed its check, against 20 barriers for holes by photoemission on MoS₂ and WS₂ of one or more layers. A change of insulator was 1.31 eV off (root mean square), where 0.5 was allowed and predicting no change gives 1.28. The values were 1.0 eV off, and the worst, one each of TiO₂ and ZnO, 2.5 eV. Three changes of channel on silica were 0.95 eV off, against 0.57. Six conduction edges by internal photoemission were from 0.4 eV too low to 1.4 eV too high. These figures are from before hydrogen was tethered to the anions in the melt. The channel's gap, which the barrier for electrons subtracts, is unchecked, as are the density, the permittivity and the bonds.", "properties": {}}, "known_limit": "Where our DFT code holds a lanthanide's 4f shell in the core, it uses pslibrary's PAW files with an added f projector. That projector was set by agreement with VASP, so a repeat in VASP isn't wholly independent.", "caveats": ["The barriers rest on the dipoles of the film's faces, which the potential and the assumed amount of hydrogen set, and the standard errors leave that out. The potential feels no long-range field, and nothing keeps a film unpolarised. So a stack's barriers are for the film's middle, between faces whose own can differ by 2 eV. An insulator that is grown on a sheet may meet it quite differently, and its screening of the sheet's gap isn't included.", "A stack has a gap if r²SCAN gives it over 0.3 eV at its one k-point. The others are averaged in, and the mean is unsound if they are the majority.", "The learned potential treated Pr as La. DFT has Pr with its 4f shell in the core, so the edges leave out any 4f levels.", "By our own rule, a cell is partly crystallised if its cations' strongest Bragg peak is over half a perfect crystal's. Glassy ones have 0.15 to 0.4 of it, and some lie between.", "The hybrid's gaps of these glasses can miss those of real films by about 2 eV either way. Silica's is 9.9 eV against a measured 8.9 (Afanas'ev and Stesmans, 2000).", "The quick quench leaves defects in some films, such as molecules of water, or silicon with under four anions."], "this_stack": {"electron_barrier_ev": 3.397, "hole_barrier_ev": -0.02, "r2scan_gap_at_one_k_point_ev": 0.955}, "mean_of_all_stacks": {"electron_barrier_ev": 3.317, "hole_barrier_ev": 0.06, "percent_with_a_gap": 100.0}, "partly_crystallised": false, "strongest_bragg_peak_of_the_cations": 0.211, "closest_pair_across_without_hydrogen": {"atoms": "S–O", "angstrom": 2.95}, "hydrogens_on_no_anion": 0, "oxygens_with_two_or_more_hydrogens": 0, "quench_ps": 14.4, "structure_from_learned_potential": {"lattice_angstrom": [[10.97, 0.0, 0.0], [-5.485, 9.5, 0.0], [0.0, 0.0, 25.351]], "sites_fractional": [["W", 0.1844, 0.6838, 0.0479], ["S", 0.8516, 0.3503, 0.9857], ["S", 0.8495, 0.3502, 0.1092], ["W", 0.3512, 0.0188, 0.0469], ["S", 0.017, 0.6843, 0.9872], ["S", 0.0167, 0.6843, 0.109], ["W", 0.1848, 0.1854, 0.0472], ["S", 0.8527, 0.8529, 0.9848], ["S", 0.8495, 0.8509, 0.1079], ["W", 0.3506, 0.5174, 0.0465], ["S", 0.0181, 0.1855, 0.9861], ["S", 0.0176, 0.1834, 0.1093], ["W", 0.5175, 0.8519, 0.0465], ["S", 0.1826, 0.5173, 0.986], ["S", 0.1856, 0.5175, 0.1092], ["W", 0.517, 0.3504, 0.0464], ["S", 0.1847, 0.0189, 0.9863], ["S", 0.1851, 0.0192, 0.1088], ["W", 0.6849, 0.685, 0.0459], ["S", 0.3509, 0.3514, 0.9846], ["S", 0.3523, 0.3523, 0.1078], ["W", 0.8504, 0.0181, 0.0469], ["S", 0.5158, 0.6846, 0.9847], ["S", 0.5191, 0.685, 0.1072], ["W", 0.6839, 0.1839, 0.0468], ["S", 0.3487, 0.8502, 0.9852], ["S", 0.3516, 0.8527, 0.1087], ["W", 0.8506, 0.516, 0.0475], ["S", 0.518, 0.1846, 0.9845], ["S", 0.5178, 0.1856, 0.1083], ["W", 0.0179, 0.8525, 0.0475], ["S", 0.6853, 0.5155, 0.9855], ["S", 0.6834, 0.5184, 0.1075], ["W", 0.0173, 0.3507, 0.0478], ["S", 0.6839, 0.0179, 0.9848], ["S", 0.6833, 0.0173, 0.1085], ["O", 0.6746, 0.6527, 0.8801], ["O", 0.7593, 0.8044, 0.7617], ["O", 0.3661, 0.083, 0.5933], ["Pr", 0.5018, 0.1004, 0.3057], ["Pr", 0.178, 0.9833, 0.5117], ["O", 0.4918, 0.205, 0.8197], ["O", 0.9746, 0.5078, 0.7539], ["B", 0.0587, 0.4547, 0.3711], ["O", 0.4571, 0.562, 0.3149], ["Pr", 0.1019, 0.6934, 0.8698], ["O", 0.2677, 0.7576, 0.6358], ["Pr", 0.8128, 0.4798, 0.2887], ["O", 0.415, 0.3232, 0.7003], ["O", 0.76, 0.5129, 0.6602], ["O", 0.0095, 0.6822, 0.3031], ["O", 0.7974, 0.8454, 0.6357], ["B", 0.881, 0.8677, 0.3233], ["Pr", 0.8408, 0.0149, 0.5499], ["Pr", 0.226, 0.4515, 0.2767], ["Pr", 0.3899, 0.6291, 0.8247], ["O", 0.3346, 0.7588, 0.4394], ["O", 0.4109, 0.9725, 0.7165], ["Pr", 0.1865, 0.7977, 0.373], ["O", 0.8766, 0.5069, 0.526], ["Pr", 0.8486, 0.8668, 0.8407], ["O", 0.6086, 0.8802, 0.8454], ["O", 0.1034, 0.8358, 0.6529], ["O", 0.7676, 0.7451, 0.3404], ["O", 0.7066, 0.4354, 0.4573], ["O", 0.2685, 0.9344, 0.2929], ["Pr", 0.6311, 0.5862, 0.7214], ["O", 0.2708, 0.1781, 0.4631], ["B", 0.9029, 0.7776, 0.2189], ["B", 0.17, 0.7919, 0.6176], ["O", 0.0753, 0.7934, 0.4551], ["Pr", 0.6051, 0.7565, 0.2737], ["O", 0.1598, 0.4141, 0.3792], ["O", 0.4531, 0.0583, 0.3979], ["O", 0.3305, 0.3371, 0.2288], ["O", 0.6278, 0.2134, 0.6531], ["Pr", 0.2195, 0.326, 0.5201], ["O", 0.0035, 0.9337, 0.3531], ["O", 0.3798, 0.6821, 0.221], ["B", 0.6411, 0.7836, 0.6304], ["O", 0.8413, 0.1344, 0.3924], ["O", 0.3129, 0.8061, 0.8135], ["O", 0.6489, 0.3235, 0.3448], ["Pr", 0.1829, 0.7378, 0.2413], ["O", 0.1769, 0.532, 0.8616], ["B", 0.4372, 0.3088, 0.2277], ["O", 0.6198, 0.7659, 0.4416], ["O", 0.5787, 0.6236, 0.6246], ["Pr", 0.8655, 0.6852, 0.5967], ["Pr", 0.1738, 0.0842, 0.2679], ["Pr", 0.5397, 0.0377, 0.7893], ["O", 0.5776, 0.8107, 0.6758], ["Pr", 0.8435, 0.1449, 0.3027], ["O", 0.322, 0.3528, 0.6006], ["O", 0.8674, 0.9338, 0.2789], ["O", 0.2948, 0.5961, 0.734], ["Pr", 0.8416, 0.3051, 0.451], ["Pr", 0.8551, 0.7839, 0.434], ["O", 0.9645, 0.3952, 0.3307], ["Pr", 0.3074, 0.2423, 0.7765], ["Pr", 0.3361, 0.5698, 0.6342], ["O", 0.0274, 0.4857, 0.2272], ["O", 0.122, 0.7666, 0.5667], ["B", 0.7456, 0.4754, 0.5083], ["O", 0.9783, 0.007, 0.4653], ["O", 0.0813, 0.0849, 0.5695], ["O", 0.8049, 0.7759, 0.5264], ["Pr", 0.1389, 0.6174, 0.498], ["Pr", 0.5898, 0.9616, 0.4244], ["O", 0.8813, 0.4707, 0.864], ["Pr", 0.4755, 0.2935, 0.4095], ["O", 0.2966, 0.1972, 0.3469], ["O", 0.0957, 0.0824, 0.7262], ["B", 0.1897, 0.4528, 0.731], ["Pr", 0.5534, 0.6404, 0.5213], ["O", 0.9512, 0.1191, 0.8602], ["O", 0.074, 0.2143, 0.2957], ["O", 0.7899, 0.1738, 0.7566], ["Pr", 0.5157, 0.9863, 0.6306], ["O", 0.4112, 0.464, 0.4577], ["O", 0.411, 0.1748, 0.2331], ["Pr", 0.3954, 0.609, 0.3947], ["Pr", 0.5356, 0.3403, 0.6179], ["O", 0.0362, 0.3568, 0.4973], ["O", 0.7747, 0.6834, 0.2231], ["B", 0.9065, 0.5756, 0.7742], ["O", 0.12, 0.4044, 0.6843], ["O", 0.7084, 0.0956, 0.4975], ["O", 0.0407, 0.5356, 0.4085], ["O", 0.0723, 0.9016, 0.8728], ["O", 0.8261, 0.1247, 0.6354], ["O", 0.6048, 0.8375, 0.5819], ["O", 0.7617, 0.5138, 0.7744], ["O", 0.7212, 0.2297, 0.2469], ["O", 0.5817, 0.4113, 0.2243], ["O", 0.3047, 0.573, 0.5453], ["O", 0.4828, 0.4766, 0.8002], ["Pr", 0.8515, 0.0072, 0.7065], ["O", 0.6043, 0.9443, 0.3197], ["Pr", 0.0976, 0.1643, 0.3957], ["O", 0.9909, 0.7132, 0.7907], ["Pr", 0.2025, 0.7683, 0.7309], ["O", 0.259, 0.666, 0.3194], ["Pr", 0.8496, 0.3302, 0.6797], ["Pr", 0.969, 0.3361, 0.8257], ["O", 0.6533, 0.4837, 0.5436], ["O", 0.0339, 0.858, 0.2115], ["O", 0.1732, 0.3718, 0.7746], ["Pr", 0.2031, 0.1149, 0.6455], ["Pr", 0.6474, 0.4245, 0.8544], ["H", 0.9975, 0.4407, 0.1933], ["H", 0.3911, 0.6691, 0.1841], ["H", 0.6971, 0.2287, 0.2103], ["H", 0.6036, 0.5026, 0.2116], ["H", 0.6615, 0.6618, 0.9171], ["H", 0.6042, 0.9024, 0.882], ["H", 0.9868, 0.1344, 0.896], ["H", 0.1151, 0.964, 0.9024]]}, "structure_after_r2scan": {"lattice_angstrom": [[10.97, 0.0, 0.0], [-5.485, 9.5, 0.0], [0.0, 0.0, 25.351]], "sites_fractional": [["W", 0.2297, 0.6778, 0.0505], ["S", 0.8967, 0.3447, 0.9881], ["S", 0.8954, 0.3449, 0.1122], ["W", 0.3952, 0.0122, 0.0501], ["S", 0.0628, 0.6788, 0.989], ["S", 0.0621, 0.6787, 0.112], ["W", 0.2296, 0.1779, 0.0501], ["S", 0.8946, 0.8459, 0.9888], ["S", 0.8943, 0.8447, 0.112], ["W", 0.3951, 0.5114, 0.0505], ["S", 0.0624, 0.1784, 0.989], ["S", 0.0631, 0.1782, 0.1126], ["W", 0.5617, 0.8451, 0.0513], ["S", 0.2292, 0.5112, 0.9884], ["S", 0.2292, 0.5112, 0.1125], ["W", 0.5626, 0.3444, 0.0497], ["S", 0.2287, 0.0114, 0.988], ["S", 0.2286, 0.0115, 0.1125], ["W", 0.7285, 0.6784, 0.0505], ["S", 0.3959, 0.3454, 0.9879], ["S", 0.3967, 0.3442, 0.1113], ["W", 0.8945, 0.0113, 0.0507], ["S", 0.5601, 0.679, 0.9893], ["S", 0.5628, 0.6778, 0.113], ["W", 0.7292, 0.1788, 0.0501], ["S", 0.396, 0.8449, 0.9885], ["S", 0.3947, 0.8466, 0.1125], ["W", 0.8957, 0.5108, 0.0502], ["S", 0.5625, 0.1776, 0.9877], ["S", 0.5625, 0.1787, 0.112], ["W", 0.0616, 0.8459, 0.0504], ["S", 0.7294, 0.511, 0.9885], ["S", 0.7291, 0.5111, 0.1119], ["W", 0.0628, 0.3456, 0.0507], ["S", 0.7275, 0.0105, 0.9887], ["S", 0.7291, 0.0126, 0.1129], ["O", 0.7057, 0.6667, 0.8853], ["O", 0.7452, 0.8328, 0.7622], ["O", 0.3495, 0.0727, 0.5878], ["Pr", 0.4927, 0.1019, 0.3052], ["Pr", 0.1551, 0.9798, 0.5127], ["O", 0.4715, 0.2132, 0.815], ["O", 0.9568, 0.5044, 0.7514], ["B", 0.042, 0.4552, 0.3666], ["O", 0.4528, 0.5599, 0.3182], ["Pr", 0.0738, 0.7034, 0.8623], ["O", 0.2515, 0.7548, 0.6322], ["Pr", 0.7888, 0.489, 0.2925], ["O", 0.4199, 0.3631, 0.6966], ["O", 0.7534, 0.5166, 0.6561], ["O", 0.9995, 0.6808, 0.305], ["O", 0.772, 0.8342, 0.642], ["B", 0.8848, 0.8606, 0.3222], ["Pr", 0.8218, 0.0156, 0.5504], ["Pr", 0.2226, 0.4443, 0.2782], ["Pr", 0.3549, 0.6333, 0.8184], ["O", 0.3212, 0.7585, 0.439], ["O", 0.3971, 0.9688, 0.7133], ["Pr", 0.1806, 0.8013, 0.3751], ["O", 0.8652, 0.5079, 0.5223], ["Pr", 0.8119, 0.8865, 0.8434], ["O", 0.5724, 0.8754, 0.848], ["O", 0.0909, 0.8394, 0.6491], ["O", 0.7677, 0.7448, 0.3401], ["O", 0.674, 0.3947, 0.4616], ["O", 0.262, 0.9347, 0.294], ["Pr", 0.6274, 0.613, 0.7147], ["O", 0.2496, 0.1701, 0.4607], ["B", 0.894, 0.7985, 0.2327], ["B", 0.1544, 0.7895, 0.6142], ["O", 0.0558, 0.7945, 0.4537], ["Pr", 0.5967, 0.7511, 0.2754], ["O", 0.1397, 0.4088, 0.374], ["O", 0.431, 0.0476, 0.3942], ["O", 0.3202, 0.3279, 0.2267], ["O", 0.5962, 0.2131, 0.6575], ["Pr", 0.2073, 0.3223, 0.519], ["O", 0.0006, 0.938, 0.3533], ["O", 0.3813, 0.6755, 0.2225], ["B", 0.6184, 0.7744, 0.6287], ["O", 0.826, 0.1401, 0.3897], ["O", 0.288, 0.8133, 0.8112], ["O", 0.6311, 0.3247, 0.3467], ["Pr", 0.1728, 0.7306, 0.2457], ["O", 0.1545, 0.5406, 0.8652], ["B", 0.4284, 0.3019, 0.2254], ["O", 0.6022, 0.7642, 0.4382], ["O", 0.5638, 0.6165, 0.618], ["Pr", 0.8544, 0.6908, 0.594], ["Pr", 0.1677, 0.0783, 0.2673], ["Pr", 0.5196, 0.0412, 0.7865], ["O", 0.5348, 0.7759, 0.6733], ["Pr", 0.8341, 0.157, 0.3016], ["O", 0.3085, 0.3474, 0.5994], ["O", 0.8792, 0.9089, 0.2704], ["O", 0.2656, 0.5996, 0.7299], ["Pr", 0.8329, 0.3043, 0.4526], ["Pr", 0.8471, 0.8036, 0.4342], ["O", 0.9508, 0.402, 0.3241], ["Pr", 0.3057, 0.2685, 0.7698], ["Pr", 0.3209, 0.5649, 0.6333], ["O", 0.0704, 0.4859, 0.2128], ["O", 0.1017, 0.761, 0.564], ["B", 0.7295, 0.4661, 0.5075], ["O", 0.9615, 0.0249, 0.4659], ["O", 0.0597, 0.0778, 0.5721], ["O", 0.7934, 0.787, 0.5255], ["Pr", 0.1256, 0.616, 0.4974], ["Pr", 0.5772, 0.9612, 0.4237], ["O", 0.863, 0.4798, 0.8603], ["Pr", 0.4539, 0.2826, 0.4107], ["O", 0.2874, 0.205, 0.3434], ["O", 0.0963, 0.1007, 0.7232], ["B", 0.1645, 0.4548, 0.729], ["Pr", 0.5398, 0.6411, 0.5198], ["O", 0.917, 0.132, 0.8688], ["O", 0.055, 0.2023, 0.293], ["O", 0.7744, 0.1725, 0.7585], ["Pr", 0.5012, 0.9871, 0.629], ["O", 0.3959, 0.4563, 0.4568], ["O", 0.4057, 0.1681, 0.2283], ["Pr", 0.3747, 0.6029, 0.3962], ["Pr", 0.5313, 0.3551, 0.6157], ["O", 0.0302, 0.3625, 0.4972], ["O", 0.7692, 0.682, 0.2268], ["B", 0.8921, 0.5792, 0.7673], ["O", 0.0944, 0.3976, 0.6836], ["O", 0.6938, 0.0906, 0.4962], ["O", 0.0245, 0.531, 0.4062], ["O", 0.0366, 0.9063, 0.8734], ["O", 0.7923, 0.1208, 0.6349], ["O", 0.5916, 0.8382, 0.5821], ["O", 0.7485, 0.5222, 0.7661], ["O", 0.7314, 0.2623, 0.2457], ["O", 0.5722, 0.4082, 0.2225], ["O", 0.2952, 0.5725, 0.5432], ["O", 0.4783, 0.5057, 0.8001], ["Pr", 0.8567, 0.0251, 0.7045], ["O", 0.6015, 0.952, 0.3122], ["Pr", 0.0859, 0.1686, 0.3931], ["O", 0.9794, 0.7178, 0.7815], ["Pr", 0.1844, 0.7691, 0.725], ["O", 0.2502, 0.6618, 0.321], ["Pr", 0.8212, 0.3287, 0.6804], ["Pr", 0.9519, 0.3446, 0.8243], ["O", 0.6471, 0.4955, 0.541], ["O", 0.0246, 0.8492, 0.2144], ["O", 0.1589, 0.3836, 0.7752], ["Pr", 0.2017, 0.1185, 0.6414], ["Pr", 0.6351, 0.4411, 0.8441], ["H", 0.9743, 0.4117, 0.2178], ["H", 0.3837, 0.6511, 0.1863], ["H", 0.6807, 0.2477, 0.2127], ["H", 0.5958, 0.5046, 0.2158], ["H", 0.7194, 0.673, 0.9233], ["H", 0.551, 0.8956, 0.8829], ["H", 0.9687, 0.1519, 0.9016], ["H", 0.1044, 0.9917, 0.8909]]}, "definitions": "The barrier for holes is the channel's valence edge less the insulator's, and that for electrons is the insulator's conduction edge less the channel's. By our own rule, the glass's valence edge passes over one filled level for every 20 anions, which in oxides usually puts it 0.2 to 0.7 eV under the highest, and with nitrogen can put it further. Its conduction edge passes over up to as many empty levels that are spread over fewer than ten atoms.", "run_times": ["r²SCAN and HSE06 on the channel in our DFT code, 2 runs (3 to 12 atoms): 22 to 28 s each on 16 vCPUs (AMD EPYC, Intel Xeon).", "melt, quench and vibrations of the glass with PET-MAD, 6 runs (100 atoms): 1,497 to 2,666 s each on 4 vCPUs (AMD EPYC).", "r²SCAN relaxation of the glass in our DFT code, 6 runs (100 atoms): 175 to 558 s each on 16 vCPUs (AMD EPYC).", "levels of the glass in our DFT code, once with HSE06 and twice with dielectric-dependent PBE0, 6 runs (100 atoms): 219 to 493 s each on 16 vCPUs (AMD EPYC, Intel Xeon).", "melt and quench of the film with PET-MAD, 16 runs (122 atoms): 858 to 2,752 s each on 4 vCPUs (AMD EPYC, Intel Xeon).", "relaxation of the sheet on the film with PET-MAD and D3, 16 runs (158 atoms): 400 to 830 s each on 4 vCPUs (AMD EPYC).", "r²SCAN+rVV10 relaxation of the stack in our DFT code, 16 runs (158 atoms): 98 to 205 s each on 16 vCPUs (AMD EPYC, Intel Xeon)."]}